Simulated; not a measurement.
{"formula": "Sr2Pd3AgIn4", "space_group": "P-4m2", "property": "relaxed structure and formation energy", "method": {"name": "r²SCAN", "program": "dft", "known_error": "On alloys and other crystals with few anions or none in our tests, it missed measured formation enthalpies by 0.05 eV per atom and volumes by 1.5% on average. Its competing phases and elements may have used any of our builds. Put on one zero, their energies agreed within 0.13 meV per atom in nine of ten, but about one magnetic run in fifty ended in another state."}, "notes": ["A learned potential took the relaxation's first steps, and DFT finished it. No distortion of lower symmetry was looked for, except any that an order of spins or orbitals brings, so the crystal may be unstable against one.", "The hull is built from a list of measured and predicted phases of these elements, in the same method. Most of those were relaxed by a learned potential and then loosely by DFT, which in a few left the potential's cell as it was.", "In our tests the cohesive energies of 22 transition metals missed by 0.4 eV per atom on average, and a compound carries its elements' errors in proportion.", "The states at the Fermi level are averaged over about 0.1 eV.", "A label such as Pd1 counts that element's sites, in the structure's order.", "The formation energy is relative to fcc Sr (ferromagnetic in r²SCAN, unlike the real metal; the moments lower that metal by about 8 meV per Sr atom), fcc Pd (ferromagnetic in r²SCAN, unlike the real metal; the moments lower that metal by about 10 meV per Pd atom), fcc Ag and tetragonal In.", "Our list of phases has no other structure of this formula, so none was compared."], "structure": {"cell": {"a": 4.82, "c": 10.315}, "sites": [["Sr", "2g", 0, 0.5, 0.2408], ["Pd", "1a", 0, 0, 0], ["Pd", "2g", 0, 0.5, 0.6207], ["Ag", "1b", 0.5, 0.5, 0], ["In", "1c", 0.5, 0.5, 0.5], ["In", "1d", 0, 0, 0.5], ["In", "2g", 0, 0.5, 0.8761]], "relaxed_in": "r²SCAN", "before_relaxation": {"source": "a calculated one from the Alexandria database", "space_group": "P-4m2", "cell": {"a": 4.823, "c": 10.591}, "sites": [["Sr", "2g", 0, 0.5, 0.2415], ["Pd", "1a", 0, 0, 0], ["Pd", "2g", 0, 0.5, 0.6234], ["Ag", "1b", 0.5, 0.5, 0], ["In", "1c", 0.5, 0.5, 0.5], ["In", "1d", 0, 0, 0.5], ["In", "2g", 0, 0.5, 0.8739]]}}, "values": {"formation_energy_eV_per_atom": -0.595, "energy_above_hull_meV_per_atom": 38, "cohesive_energy_eV_per_atom": 3.43, "band_gap_eV": 0.0, "states_at_fermi_level_per_eV_per_atom": 0.49, "unenhanced_sommerfeld_coefficient_mJ_per_K2_per_mol_of_atoms": 1.16, "density_g_per_cm3": 7.36, "volume_Å3_per_atom": 23.96, "magnetic_order": "none", "dimensions_of_bonding": 3, "is_polar": false, "nearest_neighbours_Å": {"Pd–In": 2.63, "Ag–In": 2.73, "Sr–Pd": 3.46}, "neighbours": {"Sr": "6 Pd (2 at 3.46 and 4 at 3.70 Å), 2 Ag at 3.46 Å and 9 In (4 at 3.60, 4 at 3.62 and 1 at 3.76 Å)", "Pd1": "4 In at 2.73 Å, 4 Ag at 3.41 Å and 4 Sr at 3.46 Å", "Pd2": "5 In (1 at 2.63 and 4 at 2.71 Å) and 4 Sr at 3.70 Å", "Ag": "4 In at 2.73 Å, 4 Pd at 3.41 Å and 4 Sr at 3.46 Å", "In1 and In2": "4 Pd at 2.71 Å, 4 In at 3.41 Å and 4 Sr at 3.60 Å", "In3": "3 Pd (1 at 2.63 and 2 at 2.73 Å), 2 Ag at 2.73 Å and 5 Sr (4 at 3.62 and 1 at 3.76 Å)"}, "lowest_mixture_of_other_formulas": [{"formula": "SrPdIn2", "space_group": "Cmcm", "share_of_atoms": 0.6, "formation_energy_eV_per_atom": -0.697, "structure_is_from": "the Materials Project"}, {"formula": "SrPd3In2", "space_group": "P6mm", "share_of_atoms": 0.3, "formation_energy_eV_per_atom": -0.719, "structure_is_from": "our own calculations"}, {"formula": "Ag", "share_of_atoms": 0.1}], "energy_above_that_mixture_meV_per_atom": 38}, "notes_on_the_results": {"notes": ["No lower state came from starting with parallel or opposed spins."]}, "run_times": {"relaxation_and_ground_state": ["The learned potential PET-MAD, first guess at the structure, which DFT may not use (10 atoms): 11 s on 4 vCPUs (AMD EPYC).", "r²SCAN single point, 10 runs: from 13 s (10 atoms, 128 k-points, light settings) to 60 s (20 atoms, 64 k-points, spin-polarised, light settings) on 4 vCPUs (AMD EPYC), summing to 5.2 min.", "r²SCAN single point (20 atoms, 64 k-points, spin-polarised, light settings): 29 s on 16 vCPUs (AMD EPYC).", "r²SCAN relaxation, 2 runs (10 atoms): 18 s (192 k-points, 7 steps) and 18 s (384 k-points, 5 steps) on 16 vCPUs (AMD EPYC).", "r²SCAN single point with band energies (10 atoms, 192 k-points, bands at 121 k-points): 22 s on 16 vCPUs (AMD EPYC).", "Together these used 45 vCPU-minutes."]}}